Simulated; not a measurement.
{"formula": "NbAu", "space_group": "Cmme", "property": "surface energy and work function", "of": {"face": "(1 1 1)", "termination": "Nb, with Au at 0.69 Å beneath it as cut"}, "method": {"name": "r²SCAN on a slab", "program": "dft", "known_error": "In our r²SCAN tests, work functions were 0.2 eV too low on average and up to 0.7 (37 faces of 16 crystals), and five elements' mean surface energies within 21% of measurement; compounds' are untested."}, "notes": ["The surface stress is rough: in our test on one face of a metal, it went from 0.8 to 1.9 N/m with the mesh and the thickness.", "The slab is bare and stoichiometric. A learned potential (PET-OMat) chose its cut and starting positions, from which r²SCAN relaxed it. A reconstruction may have been missed, and no other thickness was tried.", "The values leave out spin–orbit coupling."], "values": {"surface_energy_J_per_m2": 1.75, "work_function_eV": 4.25, "tensile_surface_stress_averaged_over_directions_N_per_m": 2.9, "outer_atoms_move_out_from_slab_middle_A": {"Nb": -0.3}}, "structure": {"cell": {"a": 3.684, "b": 4.31, "c": 8.896}, "sites": [["Nb", "4g", 0, 0.25, 0.1273], ["Au", "4g", 0, 0.25, 0.6296]], "relaxed_in": "r²SCAN", "starting_structure": "a calculated one from the Alexandria database", "slab": {"atoms": 24, "thickness_A": 16.0, "surface_cell": {"a": 2.83, "b": 9.34, "gamma": 87.3}}}, "ground_state": {"method": "r²SCAN", "program": "dft", "energy_above_hull_meV_per_atom": 41, "magnetic_order": "none"}, "notes_on_the_results": {"notes": ["The cut breaks 15.1 Au–Au (2.83 to 3.16 Å), 15.1 Nb–Au (2.84 to 3.05 Å) and 15.1 Nb–Nb (2.83 to 3.13 Å) bonds per nm², for the two new faces together.", "Another cut of this face gives 1.78 J/m²."]}, "run_times": {"this_property": ["The learned potential PET-OMat, first guess at the structure, which DFT may not use (4 atoms): 6 s on 4 vCPUs (AMD EPYC).", "The learned potential PET-OMat, screening and relaxations of candidate slabs, 3 runs (at most 112 atoms): from 33 s (1 face) to 76 s (13 faces) on 16 vCPUs, summing to 2.4 min.", "r²SCAN relaxation in a fixed cell (8 atoms, 169 k-points, cell with vacuum, 4 steps): 17 s on 4 vCPUs (Intel Xeon 6975P-C).", "r²SCAN single point, 2 runs: 15 s (4 atoms, 3,200 k-points) and 21 s (8 atoms, 400 k-points, cell with vacuum) on 4 vCPUs (AMD EPYC 9R45).", "r²SCAN relaxation in a fixed cell, 4 runs (cell with vacuum): from 39 s (24 atoms, 52 k-points, 6 steps) to 1.9 min (48 atoms, 39 k-points, 5 steps) on 16 vCPUs, summing to 4.8 min.", "r²SCAN single point, 5 runs: from 16 s (8 atoms, 1,920 k-points) to 1.8 min (24 atoms, 140 k-points, cell with vacuum) on 16 vCPUs, summing to 6.0 min.", "r²SCAN single point, 2 runs (4 atoms): 55 s (3,360 k-points) and 82 s (3,000 k-points) on 4 vCPUs (Intel Xeon).", "Together these used 3.7 vCPU-hours.", "These runs were for 5 cuts of its faces together."]}}